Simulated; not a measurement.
{"formula": "Gd3NSe3", "space_group": "Pnma", "property": "Mössbauer parameters", "of": {"nucleus": "155Gd"}, "method": {"name": "r²SCAN", "program": "dft", "known_error": "In our tests its isomer shifts missed 17 measured ones by 0.02 mm/s on average, of a range of 0.7."}, "notes": ["The parameters are for atoms at rest. Velocities are for the γ ray of 86.5 keV. The coupling is eQVzz, for the ground level's tabulated quadrupole moment Q of +1270 mb (Stone, IAEA, INDC(NDS)-0833, 2021). A site's number counts its element's sites in the structure's order.", "The isomer shift is against a source in SmPd₃, from the density at the nucleus by a straight line that is fitted to the measured shifts of 17 sites. Thirteen of those sites are in closely related silicides, and none is in an oxide. In our tests on three metals, Vzz was 0.4 to 1.6 times the measured one.", "Spin–orbit coupling is left out, which can move the gradients at and beside Gd. In our tests it moved some heavy elements' by next to nothing, and Bi's in Bi₂Se₃ by over half.", "The gradients are those of the magnetic state, whose order, uneven filling of the orbitals or slight distortion can give a site a gradient or an asymmetry that the structure's symmetry forbids.", "The remaining notes are on the crystal's structure and ground state.", "The gap in r²SCAN is typically 20 to 30% too narrow, by our tests.", "r²SCAN can choose the wrong magnetic order, or give one to a crystal that really has none."], "caution": "The crystal's structure or ground state is in some doubt; see the notes after the results.", "values": {"sites": {"Gd1": {"isomer_shift_mm_per_s": 0.54, "quadrupole_coupling_mm_per_s": -7.92, "Vzz_1e21_V_per_m2": -18.0, "asymmetry": 0.73, "Vzz_axis": "along b"}, "Gd2": {"isomer_shift_mm_per_s": 0.47, "quadrupole_coupling_mm_per_s": -6.47, "Vzz_1e21_V_per_m2": -14.7, "asymmetry": 0.01, "Vzz_axis": "along c"}, "Gd3": {"isomer_shift_mm_per_s": 0.53, "quadrupole_coupling_mm_per_s": -3.36, "Vzz_1e21_V_per_m2": -7.63, "asymmetry": 0.46, "Vzz_axis": "towards a neighbouring N"}}, "mean_isomer_shift_mm_per_s": 0.51}, "structure": {"cell": {"a": 12.657, "b": 4, "c": 13.221}, "sites": [["Gd", "4c", 0.0433, 0.25, 0.1512], ["Gd", "4c", 0.0642, 0.25, 0.6326], ["Gd", "4c", 0.2041, 0.25, 0.8587], ["N", "4c", 0.0375, 0.25, 0.7963], ["Se", "4c", 0.096, 0.25, 0.3958], ["Se", "4c", 0.2768, 0.25, 0.1878], ["Se", "4c", 0.3708, 0.25, 0.4944]], "relaxed_in": "r²SCAN", "starting_structure": "a calculated one from the Materials Project"}, "ground_state": {"method": "r²SCAN", "program": "dft", "energy_above_hull_meV_per_atom": 0, "magnetic_order": "ferrimagnetic", "kind_of_order_is_decided_in_this_method": false}, "notes_on_the_results": {"notes": ["No hyperfine field is given, since in our tests at Eu and Gd its contact part was 3 to 8 times the whole measured field.", "The remaining notes are on the crystal's structure and ground state.", "Learned potentials relaxed some other structures of this formula and put them higher, and DFT didn't calculate them, so one may still be lower.", "The magnetic order is undecided, since the lowest states are too close to rank with confidence.", "The gap depends on the order: in r²SCAN and on the same k-points, another state, with opposed spins and no net moment, has a gap that is 0.07 eV wider."]}, "run_times": {"this_property": ["r²SCAN single point with electric field gradients (28 atoms, 81 k-points, spin-polarised): 83 s on 16 vCPUs (AMD EPYC)."]}}